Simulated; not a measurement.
{"formula": "CoRu3", "space_group": "P-6m2", "property": "dilute substitutional solute", "of": {"solute": "Al"}, "method": {"name": "r²SCAN supercell, relaxed in a fixed cell and corrected for its strain", "program": "our DFT code", "known_error": "In pure non-magnetic metals, plain r²SCAN missed 22 measured heats of solution by 0.13 eV on average and up to 0.5, 32 changes of volume by 0.6 Å³ and up to 3.8, with transition metals' the worst, and 18 bindings with a vacancy by 0.07 eV and up to 0.2, and all three heats at saturation were 0.3 to 0.7 eV too high; no compound was checked; no magnet was checked in this functional."}, "notes": ["One atom of Al took the place of one of Co or Ru in a ferromagnetic supercell of 48 atoms that repeats every 9.3 Å, and the atoms were relaxed in the fixed cell. Each of three unlike sites was calculated.", "No site between the atoms was calculated. Each relaxation kept its starting symmetry, so a lower form with less would have been missed. Zero-point motion and the entropy of vibrations are left out.", "An element's sites are numbered in the order in which the structure lists them.", "The remaining notes are on the crystal's structure and ground state.", "r²SCAN puts the magnetic metals Cr, Fe and Co too low in energy beside many of their compounds, so one that has been made can seem unstable, most of all where that element is among its competing phases.", "r²SCAN can give a metal moments that are too large, or that the real one lacks, and can choose the wrong order."], "structure": {"cell": {"a": 2.677, "c": 8.337}, "sites": [["Co", "1a", 0, 0, 0], ["Ru", "1b", 0, 0, 0.5], ["Ru", "2h", "1/3", "2/3", 0.2462]], "relaxed_in": "r²SCAN", "starting_structure": "an ordered model of a disordered alloy, made by putting other elements into a structure from the Materials Project or the Crystallography Open Database and relaxing it with the learned potential PET-OMat"}, "values": {"replaces": "Co", "heat_of_solution_from_its_element_eV": -1.22, "chemical_potential_of_the_replaced_atom_for_that_heat_from_its_element_eV": 0.0, "heat_of_solution_at_saturation_eV": 0.2, "change_of_volume_Å3_per_solute_atom": 3.1}, "ground_state": {"method": "r²SCAN", "program": "our DFT code", "energy_above_hull_meV_per_atom": 108, "magnetic_order": "ferromagnetic"}, "repeats": [{"of": "a solute", "report": ["Al as a solute, by VASP in r²SCAN, with the atoms where our DFT code left them, and our DFT code's values in brackets: its heat of solution is −1.24 eV (−1.22), its heat at saturation is 0.18 eV (0.20) and it changes the volume by 3.1 Å³ (3.1).", "Only the sites that gave those values were repeated. The repeat keeps the first calculation's atoms and supercell, so it doesn't show whether a lower form was missed, or test the supercell's size. It takes the first calculation's corrections for finer k-points and for the cell's swelling, its bulk modulus, and its chemical potentials as counted from the elements."], "run_times": {"this_calculation": ["Our DFT code, r²SCAN single point (4 atoms, 324 k-points, spin-polarised): 11 s on 4 vCPUs (AMD EPYC)."]}}], "notes_on_the_results": {"notes": ["Its heat of solution on Co is −1.22 eV, counted from fcc Al (space group Fm-3m), so dissolving it gives off heat. That is for the growth of the host that favours the solute most, with a chemical potential, counted from the element at 0 K, of 0.00 eV for Co, in equilibrium with elemental Ru. It would be −0.86 eV on Ru2 and −0.67 eV on Ru1, in the growth that favours each. At saturation the heat on Co is 0.20 eV, with chemical potentials, counted from the elements at 0 K, of −1.42 eV for Al and 0.00 eV for Co, in equilibrium with elemental Ru and solid RuAl from the Materials Project. The higher that is, the less dissolves. The host lies 108 meV per atom above its competing phases, which set the chemical potentials. Its own atoms' are on average that much higher, and one element's may be several times that, which would shift the heats.", "Relaxing moves the nearest atoms: 6 Ru by 0.02 Å outwards on average; 6 Co by 0.07 Å outwards on average. By the cell's stress and the host's bulk modulus, each atom of Al would swell the crystal by 3.1 Å³, or 24% of a mean atom's volume. The Al has next to no moment. It changes the crystal's net moment by −1.55 μB."]}, "run_times": {"this_property": ["Our DFT code, r²SCAN single point, 6 runs (spin-polarised): from 51 s (4 atoms, 2,940 k-points) to 4.2 min (48 atoms, 245 k-points) on 16 vCPUs (AMD EPYC), summing to 15 min.", "Our DFT code, r²SCAN relaxation in a fixed cell, 6 runs (48 atoms, 3×3×3 k-mesh, spin-polarised): from 61 s to 2.0 min (both of those: 4 steps) on 16 vCPUs (AMD EPYC), summing to 7.6 min.", "Its runs, timed or not, include those on the perfect crystal, but not any shared ones behind its elements' energies and its competing phases."]}}